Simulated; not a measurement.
{"formula": "TaPt2", "space_group": "Cmcm", "property": "Bader charges", "method": {"name": "r²SCAN, with Bader's analysis of the density", "program": "our DFT code", "known_error": "In our tests on over 100 crystals, our DFT code's and VASP's mean charges of an element differed by 0.01 e in the median, and by about 0.3 e at most, in perchlorates, where our DFT code's match a calculation with all the electrons."}, "notes": ["A Bader charge is not an oxidation state: in a salt it's usually smaller, and in an alloy it also counts how the atoms share the space.", "Our own script averages the atoms' charges, and gives any maximum of the density on a bond between two like atoms of a non-metal or metalloid to those atoms.", "Electrons between the atoms, as in an electride, count as an atom's unless the density has a maximum there.", "The values leave out spin–orbit coupling."], "structure": {"cell": {"a": 8.436, "b": 4.808, "c": 4.768}, "sites": [["Ta", "4c", 0, 0.2324, 0.25], ["Pt", "8g", 0.162, 0.7212, 0.25]], "relaxed_in": "r²SCAN", "starting_structure": "a measured one from the Crystallography Open Database"}, "values": {"mean_charges_e": {"Ta": 1.81, "Pt": -0.9}, "mean_basin_volumes_Å3": {"Ta": 12.0, "Pt": 18.2}}, "ground_state": {"method": "r²SCAN", "program": "our DFT code", "energy_above_hull_meV_per_atom": 0, "magnetic_order": "none"}, "run_times": {"this_property": ["Our DFT code, r²SCAN single point with Bader charges (6 atoms, 900 k-points): 13 s on 4 vCPUs (AMD EPYC)."]}}